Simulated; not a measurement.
{"material": "A stack of MoS₂, WS₂ and MoS₂, from the bottom, stacked as AbA CaC AcA", "series": ["A stack of MoS₂, WS₂ and MoS₂, from the bottom: the stacking changes"], "method": "Plane-wave PAW DFT in VASP, with static nuclei and a dipole correction, for a free-standing stack. It's relaxed in r²SCAN+rVV10 at 380 eV and 12×12 k-points, and again in each of rev-vdW-DF2, optB86b-vdW and LDA, on that method's own lattice. The layers are strained to one lattice, at which their tensions cancel, so there is no moiré. HSE06-D3(BJ) gives single points on the r²SCAN+rVV10 structures, at 350 eV and 9×9 k-points. Levels are generalised Kohn–Sham ones, on the mesh and the lines of symmetry, or for HSE06 on its mesh and at the main method's edges and valleys. Spin–orbit coupling is left out unless it's named, and starts with spin were tried in r²SCAN+rVV10. Each layer's type of structure is assumed, and it may never have been made in that form. The stacking is chosen, and keeps its threefold symmetry. It needn't be the lowest. The FFT grids are set by hand, so that compared runs share them, and VASP warns wherever one is under its accurate size.", "definitions": "A stacking's letters are its planes' sites from the bottom, with capitals for the anions and a space between layers. Two layers are parallel if the sites run the same way from the first plane of each to its second. The binding energy is against the layers alone on the same lattice, per area of one interface, and a spacing is between the facing planes of atoms. The potential's step is the electrostatic potential in the vacuum above less that below, and so is positive where the dipole points up. An electron's vacuum level is that much higher below than above. The polarisation is the dipole per area, which is ε₀ times the step. The moved electrons are those that cross the middle of a gap as the layers are put together.", "known_errors": ["Against measurements, r²SCAN+rVV10's mean absolute error, as a share of their mean, is 16% for the steps of BN's and four dichalcogenides' parallel stacks of 2 to 6 layers (chiefly Wang et al., arXiv:2108.07659, and Cao et al., arXiv:2407.20303; 14 values, mostly too low; 18% in changes between like cases, with 13 of 16 the right way; mark met); 0.3% for hexagonal layers' lattice constants, against their bulk crystals' (11 values, mostly too high; 2.2% in changes between like cases, with 53 of 53 the right way; mark met); 1.6% for the distances between layers' middles, against their bulk crystals' (13 values, mostly too high; 3.4% in changes between like cases, with 67 of 67 the right way; mark met). The marks are our own, and were set beforehand.", "r²SCAN+rVV10's steps are 10% off measured ones in bilayers and 20% in thicker stacks, for BN and dichalcogenides. It puts MoS₂'s above those of WS₂, MoSe₂ and WSe₂, where the one study of all four puts it lowest.", "The LDA has no long-range dispersion. Its binding energies in an early sample of bilayers differ from r²SCAN+rVV10's by 34% (144 cases, mostly below, and 50% at worst).", "Band edges and gaps weren't checked against measurements. These methods' gaps, HSE06's included, are usually under a free layer's quasiparticle gap."], "layers": [{"layer": "MoS₂", "structure": "trigonal prismatic (H)", "r²SCAN+rVV10": {"own_lattice_constant_A": 3.171, "strain_percent": 0.02, "size_of_its_own_step_V": 0.0}}, {"layer": "WS₂", "structure": "trigonal prismatic (H)", "r²SCAN+rVV10": {"own_lattice_constant_A": 3.173, "strain_percent": -0.04, "size_of_its_own_step_V": 0.0}}], "each_layer_against_the_one_below": ["parallel", "antiparallel"], "lattice_constant_A": {"r²SCAN+rVV10": 3.172, "rev-vdW-DF2": 3.166, "optB86b-vdW": 3.164, "LDA": 3.124}, "binding_energy_meV_per_A2": {"r²SCAN+rVV10": 22.08, "LDA": 12.58}, "spacings_from_the_bottom_A": {"r²SCAN+rVV10": [3.111, 3.126], "rev-vdW-DF2": [3.034, 3.051], "optB86b-vdW": [3.053, 3.066], "LDA": [2.915, 2.937]}, "potential's_step_mV": {"r²SCAN+rVV10": 55.6, "rev-vdW-DF2": 62.7, "optB86b-vdW": 58.7, "LDA": 82.3, "HSE06-D3(BJ)": 50.4}, "methods_agree_on_its_sign": "yes", "polarisation_pC_per_m": {"r²SCAN+rVV10": 0.492, "rev-vdW-DF2": 0.555, "optB86b-vdW": 0.52, "LDA": 0.729, "HSE06-D3(BJ)": 0.446}, "electrons_moved_up_across_each_gap_1e12_per_cm2": {"r²SCAN+rVV10": [-2.74, 1.0]}, "gap_eV": {"r²SCAN+rVV10": 1.09, "rev-vdW-DF2": 1.083, "rev-vdW-DF2 with spin–orbit coupling": 1.034, "optB86b-vdW": 1.11, "LDA": 0.978, "HSE06": 1.47}, "valence_and_conduction_edges_against_the_vacuum_above_eV": {"r²SCAN+rVV10": [-5.476, -4.387], "rev-vdW-DF2": [-5.502, -4.419], "rev-vdW-DF2 with spin–orbit coupling": [-5.497, -4.463], "optB86b-vdW": [-5.474, -4.364], "LDA": [-5.416, -4.438], "HSE06": [-5.69, -4.221]}, "their_places": {"r²SCAN+rVV10": ["Γ, with 21%, 63% and 15% on the layers from the bottom", "K, with 0%, 0% and 100% on the layers from the bottom"], "rev-vdW-DF2 with spin–orbit coupling": ["Γ, with 22%, 63% and 15% on the layers from the bottom", "0.53 of the way from Γ to K, with 22%, 42% and 35% on the layers from the bottom"], "HSE06": ["Γ, with 20%, 65% and 15% on the layers from the bottom", "K, with 0%, 0% and 100% on the layers from the bottom"]}, "r²SCAN+rVV10_structure": {"cell_A": [[2.747, -1.586, 0.0], [2.747, 1.586, 0.0], [0.0, 0.0, 30.0]], "fractional_positions": {"S": "0.0000 0.0000 0.2401; 0.0000 0.0000 0.3440; 0.6667 0.6667 0.4476; 0.6667 0.6667 0.5520; 0.0000 0.0000 0.6562; 0.0000 0.0000 0.7601", "Mo": "0.3333 0.3333 0.2920; 0.6667 0.6667 0.7082", "W": "0.0000 0.0000 0.4998"}}, "run_times": ["r²SCAN+rVV10 relaxation in VASP, 8 runs (3 atoms): 49 to 117 s each on 8 vCPUs (AMD EPYC, Intel Xeon).", "r²SCAN+rVV10 relaxation in VASP, 5 runs (3 to 9 atoms): 91 to 347 s each on 16 vCPUs (AMD EPYC).", "r²SCAN+rVV10 single point and bands in VASP (9 atoms): 229 s on 16 vCPUs (AMD EPYC).", "rev-vdW-DF2 relaxation in VASP, 11 runs (3 to 9 atoms): 27 to 302 s each on 8 vCPUs (AMD EPYC, Intel Xeon).", "rev-vdW-DF2 single point and bands in VASP (9 atoms): 105 s on 16 vCPUs (AMD EPYC).", "rev-vdW-DF2 single point and bands with spin–orbit coupling in VASP (9 atoms): 444 s on 32 vCPUs (AMD EPYC).", "optB86b-vdW relaxation in VASP, 11 runs (3 to 9 atoms): 33 to 227 s each on 8 vCPUs (AMD EPYC, Intel Xeon).", "optB86b-vdW single point and bands in VASP (9 atoms): 97 s on 16 vCPUs (Intel Xeon).", "LDA relaxation in VASP, 11 runs (3 to 9 atoms): 14 to 250 s each on 8 vCPUs (AMD EPYC, Intel Xeon).", "LDA single point and bands in VASP (9 atoms): 132 s on 16 vCPUs (AMD EPYC).", "r²SCAN+rVV10 single points with spin in VASP (9 atoms): 860 s on 16 vCPUs (AMD EPYC).", "r²SCAN+rVV10 single points of the layers, together and alone, in VASP (9 atoms): 205 s on 16 vCPUs (AMD EPYC).", "HSE06-D3(BJ) single point in VASP (9 atoms): 3,132 s on 32 vCPUs (AMD EPYC)."]}